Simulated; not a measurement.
{"formula": "NbIBrCl2", "space_group": "Immm", "property": "electric field gradients and quadrupole couplings", "method": {"name": "r²SCAN+rVV10", "program": "dft", "known_error": "In our tests on 74 crystals, 83 quadrupole couplings of various elements lay typically 10% from the measured ones, and within 25% four times in five, though small ones can be far off."}, "notes": ["The gradients are for atoms at rest. Vzz is the tensor's principal value of largest size. A coupling is the size of eQVzz/h, for the isotope's tabulated quadrupole moment Q (Stone, IAEA, INDC(NDS)-0833, 2021).", "Spin–orbit coupling is left out, which can move the gradients at and beside I. In our tests it moved some heavy elements' by next to nothing, and Bi's in Bi₂Se₃ by over half.", "The remaining notes are on the crystal's structure and ground state.", "The gap of a halide in r²SCAN+rVV10 is typically 25 to 35% too narrow, by our tests."], "structure": {"cell": {"a": 7.266, "b": 8.121, "c": 9.734}, "sites": [["Nb", "4e", 0.2181, 0, 0], ["I", "4i", 0, 0, 0.231], ["Br", "4j", 0.5, 0, 0.1816], ["Cl", "8n", 0.2369, 0.2852, 0]], "relaxed_in": "r²SCAN+rVV10", "starting_structure": "a calculated one from the Open Quantum Materials Database"}, "values": {"sites": {"Nb": {"Vzz_1e21_V_per_m2": -3.95, "asymmetry": 0.43, "isotope": "93Nb", "quadrupole_coupling_size_MHz": 30.5, "highest_NQR_line_MHz": 5.01}, "I": {"Vzz_1e21_V_per_m2": -31.0, "asymmetry": 0.04, "isotope": "127I", "quadrupole_coupling_size_MHz": 516, "highest_NQR_line_MHz": 155}, "Br": {"Vzz_1e21_V_per_m2": -22.8, "asymmetry": 0.59, "isotope": "79Br", "quadrupole_coupling_size_MHz": 170, "highest_NQR_line_MHz": 90.0}, "Cl": {"Vzz_1e21_V_per_m2": 4.18, "asymmetry": 0.22, "Vzz_axis": "along b (towards a neighbouring Nb)", "isotope": "35Cl", "quadrupole_coupling_size_MHz": 8.25, "highest_NQR_line_MHz": 4.16}}}, "ground_state": {"method": "r²SCAN+rVV10", "program": "dft", "energy_above_hull_meV_per_atom": 6, "magnetic_order": "none"}, "notes_on_the_results": {"notes": ["By Löwdin's projections, Cl's p orbital along the axis of Vzz holds 1.72 electrons, and the two across it 1.80 each on average. These counts move charge from anions to cations, so they compare only between sites with like neighbours, and to about 0.03 electron. In our tests an imbalance of under 0.2 electron followed the gradient poorly."]}, "run_times": {"this_property": ["r²SCAN+rVV10 single point with electric field gradients (10 atoms, 5×5×5 k-mesh): 24 s on 4 vCPUs (Intel Xeon).", "r²SCAN+rVV10 single point (10 atoms, 5×5×5 k-mesh): 30 s on 4 vCPUs (Intel Xeon).", "Together these used 3.6 vCPU-minutes."]}}